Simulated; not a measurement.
{"formula": "CaZr(BO3)2", "space_group": "R-3", "property": "orbital make-up of the electronic states", "method": {"name": "r²SCAN, with Löwdin's projections of the states", "program": "our DFT code", "known_error": "In our tests on 61 crystals, our DFT code and VASP agreed within 0.05 eV on a centre and 1 point on a share nine times in ten, but another choice of orbitals often changes a share by 10 to 60% of itself, and typically moves a centre by 0.1 eV, or by 0.3 for an early metal's d and 0.7 for a metal's p."}, "notes": ["Our DFT code projects the states on free atoms' orbitals, made orthogonal by Löwdin's method, and our own script averages over energy, so counts and shares are approximate.", "A shell's centre is the mean energy of the middle 80% of its filled states, over all its element's atoms, and its marks are the means around their 10% and 90% points. Its count includes its share of the bonds, so a formally empty shell has one too.", "What a shell has below the lowest energy that is counted, as in the 2s bands of N, O and F, is left out, so its count can be short.", "Energies are from the valence-band top, and states are counted down to −12 eV. A shell may have gaps between its marks, so its centre is a mean and needn't be a level. Weight in a distant band can pull a mark far out, and the centre too.", "The shares of the highest filled and the lowest empty state are means over any states that are degenerate with them. Those within 0.3 eV can differ, since a flatter band nearby can outweigh that state.", "The rest of the states lies in shells that aren't named, such as most elements' outer s, or in no orbital, as between the atoms. Most metals' empty p shells aren't projected on, so their neighbours' counts and shares take in part of that weight.", "The empty d shell of Ca is projected on for the shares, and not for the counts.", "The d shell of Ca is wide enough to take in part of the neighbours' states, so its weight in the filled states can be too high.", "The remaining notes are on the crystal's structure and ground state.", "The gap in r²SCAN is typically 20 to 30% too narrow, by our tests."], "structure": {"cell": {"a": 4.938, "c": 16.123}, "sites": [["Ca", "3a", 0, 0, 0], ["Zr", "3b", 0, 0, 0.5], ["B", "6c", 0, 0, 0.2436], ["O", "18f", 0.0331, 0.2937, 0.2441]], "relaxed_in": "r²SCAN", "starting_structure": "a calculated one, made by putting other elements into a structure from the Materials Project or the Crystallography Open Database and relaxing it with the learned potential PET-OMat"}, "values": {"filled_shells": {"Zr 4d": {"electrons_per_atom": 1.7, "centre_eV": -3.46, "lower_mark_eV": -5.9, "upper_mark_eV": -1.0}, "B 2p": {"electrons_per_atom": 1.0, "centre_eV": -4.22, "lower_mark_eV": -5.1, "upper_mark_eV": -2.8}, "O 2p": {"electrons_per_atom": 5.0, "centre_eV": -2.5, "lower_mark_eV": -5.3, "upper_mark_eV": -0.5}}, "shares_within_0.3_eV_of_the_valence_band_top_percent": {"O 2p": 96, "Zr 4d": 1, "Ca 3d": 1, "the rest": 2}, "shares_within_0.3_eV_of_the_conduction_band_bottom_percent": {"Zr 4d": 81, "O 2p": 9, "B 2p": 4, "Ca 3d": 3, "the rest": 3}, "shares_of_the_highest_filled_state_percent": {"O 2p": 98, "the rest": 2}, "shares_of_the_lowest_empty_state_percent": {"Zr 4d": 79, "O 2p": 7, "B 2p": 6, "Ca 3d": 6, "the rest": 2}}, "ground_state": {"method": "r²SCAN", "program": "our DFT code", "energy_above_hull_meV_per_atom": 9, "magnetic_order": "none"}, "run_times": {"this_property": ["Our DFT code, r²SCAN single point with density of states, 2 runs (10 atoms, 6×6×6 k-mesh, 14×14×14 k-mesh for the density of states): 12 to 14 s each on 16 vCPUs (AMD EPYC).", "Of these, the runs added for the analysis of the shells (methods run: r²SCAN) used 3.2 vCPU-minutes.", "Of these, the runs added for the analysis of the band edges (methods run: r²SCAN) used 3.7 vCPU-minutes.", "A calculation may also rest on runs that weren't added for it."]}}